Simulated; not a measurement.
{"formula": "MgCr2O2(PO4)2", "space_group": "Fddd", "property": "Bader charges", "method": {"name": "r²SCAN+U (U = 1 eV on Cr), with Bader's analysis of the density", "program": "our DFT code", "known_error": "In our tests on over 100 crystals, our DFT code's and VASP's mean charges of an element differed by 0.01 e in the median, and by about 0.3 e at most, in perchlorates, where our DFT code's match a calculation with all the electrons."}, "notes": ["Sites are numbered by element in the order of the structure's list, and are given only where an element's atoms differ by 0.05 e or more.", "A Bader charge is not an oxidation state: in a salt it's usually smaller, and in an alloy it also counts how the atoms share the space.", "Our own script averages the atoms' charges, and gives any maximum of the density on a bond between two like atoms of a non-metal or metalloid to those atoms.", "Electrons between the atoms, as in an electride, count as an atom's unless the density has a maximum there.", "The remaining notes are on the crystal's structure and ground state.", "r²SCAN+U can choose the wrong magnetic order, or give one to a crystal that really has none."], "caution": "The crystal's structure or ground state is in some doubt; see the notes after the results.", "structure": {"origin_choice": 2, "cell": {"a": 7.047, "b": 11.063, "c": 15.775}, "sites": [["Mg", "8a", 0.125, 0.125, 0.125], ["Cr", "16d", 0.5, 0.5, 0.5], ["P", "16g", 0.125, 0.125, 0.3334], ["O", "16g", 0.125, 0.125, 0.5432], ["O", "32h", 0.0469, 0.3647, 0.5251], ["O", "32h", 0.098, 0.0124, 0.8595]], "relaxed_in": "r²SCAN+U (U = 1 eV on Cr)", "starting_structure": "a calculated one from the Materials Project"}, "values": {"mean_charges_e": {"Mg": 1.81, "Cr": 2.1, "P": 3.89, "O": -1.38}, "charges_of_unlike_sites_e": {"O1": -0.85, "O2": -1.5, "O3": -1.52}, "mean_basin_volumes_Å3": {"Mg": 5.8, "Cr": 7.0, "P": 2.7, "O": 12.9}}, "ground_state": {"method": "r²SCAN+U", "program": "our DFT code", "energy_above_hull_meV_per_atom": 83, "magnetic_order": "ferromagnetic", "kind_of_order_is_decided_in_this_method": false}, "notes_on_the_results": {"notes": ["The remaining notes are on the crystal's structure and ground state.", "The search of magnetic orders also led to another form, with space group Fdd2 and 10.32 Å³ per atom, which is 4 meV per atom lower.", "Another structure of this formula, one from the Materials Project in space group P1, lies 47 meV per atom below the crystal.", "The magnetic order is undecided, since the lowest states are too close to rank with confidence.", "The ground state's Fermi level lies about 1.2 eV below a gap of about 0.6 eV, with 4 holes between them for every 30 atoms.", "The crystal comes out as a metal with its U, which suits insulators: a U favours moments, and an order of charges or orbitals that would open a gap can be missed."]}, "run_times": {"this_property": ["Our DFT code, r²SCAN+U single point with Bader charges (30 atoms, 360 k-points, spin-polarised): 53 s on 16 vCPUs (AMD EPYC)."]}}